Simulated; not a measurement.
{"formula": "Ta6Rh5Pd", "space_group": "Immm", "property": "plasma frequency and Fermi velocity", "method": {"name": "r²SCAN", "program": "The DFT code and BoltzTraP2 26.3.1", "known_error": "In our tests on 28 metals, its plasma frequencies missed the measured ones by 13% in the median and were mostly too high, most of all in the magnets Fe and FeSn, at 1.7 and 2.6 times the measured."}, "notes": ["BoltzTraP2 interpolated the bands from 9837 irreducible k-points. The sums over the Fermi surface are at 300 K, without spin–orbit coupling. The plasma frequency is Drude's, unscreened. All electrons are taken to have one mean free path λ, which isn't calculated. Correlations that make electrons heavier are left out."], "values": {"plasma_frequency_eV": 6.28, "rms_fermi_velocity_1e5_m_per_s": 5.8, "resistivity_times_mean_free_path_1e-16_ohm_m2": 7.67, "lowest_plasma_frequency_eV": 6.12, "highest_plasma_frequency_eV": 6.56, "resistivity_times_mean_free_path_along_best_axis_1e-16_ohm_m2": 7.15, "resistivity_times_mean_free_path_along_worst_axis_1e-16_ohm_m2": 8.31}, "structure": {"cell": {"a": 4.022, "b": 7.757, "c": 12.051}, "sites": [["Ta", "4g", 0, 0.245, 0], ["Ta", "8l", 0, 0.2527, 0.3323], ["Rh", "2b", 0, 0.5, 0.5], ["Rh", "4i", 0, 0, 0.1679], ["Rh", "4j", 0.5, 0, 0.3356], ["Pd", "2c", 0.5, 0.5, 0]], "relaxed_in": "r²SCAN", "starting_structure": "a calculated one from the Alexandria database"}, "ground_state": {"method": "r²SCAN", "program": "dft", "energy_above_hull_meV_per_atom": 35, "magnetic_order": "none"}, "notes_on_the_results": {"notes": ["The plasma frequency is 6.56 eV along a, 6.16 along b and 6.12 along c, with a root mean square of 6.28. On their own k-mesh, these sums have 0.70 states per eV and atom at the Fermi level.", "The resistivity times λ is 7.15 × 10⁻¹⁶ Ω m² along a, 7.65 along b and 8.31 along c, with a harmonic mean of 7.67."]}, "run_times": {"this_property": ["r²SCAN single point with band energies, 25 runs (12 atoms, 288 k-points): from 10 s (bands at 76 k-points) to 49 s (bands at 862 k-points) on 16 vCPUs, summing to 15 min.", "BoltzTraP2, band interpolation and Boltzmann transport, 4 runs (12 atoms, 10 bands): from 9 s (76 irreducible k-points) to 16 s (1,272 irreducible k-points) on 4 vCPUs (AMD EPYC), summing to 47 s.", "BoltzTraP2, band interpolation and Boltzmann transport, 2 runs (12 atoms, 10 bands): 46 s (3,449 irreducible k-points) and 4.7 min (9,837 irreducible k-points) on 32 vCPUs (AMD EPYC).", "Together these used 6.9 vCPU-hours."]}}